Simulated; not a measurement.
{"formula": "WCoP2", "space_group": "P6_3/mmc", "property": "plasma frequency and Fermi velocity", "method": {"name": "r²SCAN", "program": "The DFT code and BoltzTraP2 26.3.1", "known_error": "In our tests on 28 metals, its plasma frequencies missed the measured ones by 13% in the median and were mostly too high, most of all in the magnets Fe and FeSn, at 1.7 and 2.6 times the measured."}, "caution": "Some of these results are doubtful; see the notes after them.", "structure": {"cell": {"a": 3.29, "c": 11.154}, "sites": [["W", "2b", 0, 0, 0.25], ["Co", "2a", 0, 0, 0], ["P", "4f", "1/3", "2/3", 0.1086]], "relaxed_in": "r²SCAN", "starting_structure": "a calculated one from the Open Quantum Materials Database"}, "values": {"plasma_frequency_eV": null, "rms_fermi_velocity_1e5_m_per_s": null, "resistivity_times_mean_free_path_1e-16_ohm_m2": null}, "ground_state": {"method": "r²SCAN", "program": "dft", "energy_above_hull_meV_per_atom": 0, "magnetic_order": "none"}, "notes_on_the_results": {"notes": ["BoltzTraP2 interpolated the bands from 2520 irreducible k-points. The sums over the Fermi surface are at 300 K, without spin–orbit coupling. The plasma frequency is Drude's, unscreened. All electrons are taken to have one mean free path λ, which isn't calculated. Correlations that make electrons heavier are left out. The figures below failed a check, so they are only a guide, and aren't given as values.", "The plasma frequency is 4.06 eV in the ab plane and 4.74 along c, with a root mean square of 4.30. The root-mean-square velocity is 4.40 × 10⁵ m/s.", "The resistivity times λ is 13.1 × 10⁻¹⁶ Ω m² in the ab plane and 11.6 along c, with a harmonic mean of 12.5.", "These figures aren't settled: between the two densest k-meshes that were used, the lowest, the middle and the highest plasma frequency differ by 0.00, 0.00 and 0.83 eV, and their root mean square by 7%.", "A check of the slopes at some points suggests that the interpolation makes the plasma frequency about 4% too low."]}, "run_times": {"this_property": ["r²SCAN single point with band energies, 2 runs (8 atoms, 576 k-points): 7 s (bands at 72 k-points) and 11 s (bands at 176 k-points) on 4 vCPUs (AMD EPYC).", "r²SCAN single point with band energies, 8 runs (8 atoms, 576 k-points): from 4 s (bands at 320 k-points) to 12 s (bands at 1,260 k-points) on 16 vCPUs, summing to 64 s.", "BoltzTraP2, band interpolation and Boltzmann transport, 5 runs (8 atoms): from 4 s (3 bands, 72 irreducible k-points) to 55 s (4 bands, 2,520 irreducible k-points) on 4 vCPUs (Intel Xeon), summing to 79 s.", "Together these used 24 vCPU-minutes."]}}